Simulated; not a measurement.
{"film": "amorphous In–Ga–Zn oxide (In:Ga:Zn = 1:1:4)", "defect": "one H in an oxygen vacancy", "method": "Plane-wave PAW DFT in VASP 6.6.1, with the potentials In_d, Ga_d_GW, Zn, O and H, at 450 eV, in a periodic amorphous cell of about 72 metal atoms, made self-consistent at the one k-point (¼, ¼, ¼). Each run begins with a rough one in PBEsol, which in a charged cell gives a BRMIX warning, as it starts from neutral atoms. Every run is a single point at a structure that r²SCAN relaxed in our DFT code, in a cell that a learned potential had quenched. A defect's structure is a minimum from a search about one site. It needn't be the lowest there, nor its charge the stable one. The cell has one defect for about 100 O, and a uniform background cancels any charge. Its O are matched to the perfect film's by the least movement, which also names any vacant site, and a distance from the defect is from the nearest of that site and its H. r²SCAN and LAK are meta-GGAs, and HSE06 is a screened hybrid. A quadrupole coupling, as NMR sees it, is C_Q = eQV_zz/h, where V_zz is the largest principal value in size of the electric field gradient at the nucleus, with the atoms at rest and no spin. η is that tensor's asymmetry, from 0 to 1, and near 1 the sign of C_Q means little. Q is 2.85783 for ²H, −25.58 for ¹⁷O, 772 for ¹¹⁵In, 107 for ⁷¹Ga and 122 for ⁶⁷Zn, in mb (Pyykkö, Mol. Phys. 116, 1328, 2018), the last good to 8%. The cores are frozen, so their polarisation is left out. The atoms described are any H, any hydroxyl's O, the nearest metal to any H on metal and, where electrons are trapped, the nearby metal or pair of metals whose spheres gain most s electrons in r²SCAN. Beside an H, those must also match the metals that hold the electrons in our DFT code. If that leaves no O or no metal, the most changed one is added, which is that within 4 Å whose 1s level the defect moves most, up or down. In, Ga and Zn count as bonded to O within 2.65, 2.35 and 2.5 Å, and to H within 2.45, 2.2 and 2.25, and H to O within 1.3.", "film's_making": "The film is modelled by 6 cubic, periodic and stoichiometric cells of 156 atoms, with no surface and no hydrogen of their own. A learned potential cooled each from a melt, at 10 K/ps from 1,900 to 700 K, at no pressure. 2 more of this film's cells were dropped for beginning to crystallise. r²SCAN relaxed the cells to zero pressure, though a cube keeps a shear stress of about 1 GPa, and aged them: it put a vacancy (neutral, and +2) or a proton at each O, or a hydride beside each metal atom, relaxed, undid that and relaxed again, and kept any form that was over 0.04 eV lower with no O–O or metal–metal bond. A wider search can still find lower ones. A sputtered or ALD film isn't made so, and its structure may differ.", "known_errors": "Against PySCF's r²SCAN with all electrons in 11 small molecules, the gradients at In, Ga and Zn were on average 10 to 12% too small with the usual potentials, and 2 to 4% with semicore ones, which free the next s and p shells. With either they were about 4% too small at O, and 3% too large at H. In four cells of amorphous InGaZnO₄, semicore potentials raised In's by 10%, Ga's by 9% and Zn's by 4%. No value here is corrected for that. In five defects' cells with the usual potentials, a cutoff of 600 eV or four k-points moved an element's in r²SCAN by under 1% on average. No larger cell was tried, and no second code has repeated a film.", "lab_check": "Against seven measured couplings of Zn, Ga and O in crystalline oxides and hydroxides, r²SCAN's median miss was 20%, which misses our bar of 15%, LAK's 20% and HSE06's 18%. r²SCAN's were 20 to 26% too small at three Ga, 43% at the one Zn, and up to 17% too large at three O. With semicore potentials, which we tried afterwards, its median miss was 18%. We found none at In or H, or in a film.", "series": "Quadrupole couplings: single H atoms in oxygen vacancies in amorphous In–Ga–Zn oxide (In:Ga:Zn = 1:1:4)", "cell": {"name": "cell 3, site 113", "atoms_with_no_defect": "In12 Ga12 Zn48 O84", "side_Å": 12.46, "film's_density_g/cm³": 5.7}, "charge": "+1", "hydrogen_is": "H on metal", "metals_about_the_vacant_site_in_the_perfect_film": "GaZn3", "atoms_within_4_Å_of_the_defect_or_described_below,_by_their_numbers_in_this_cell,_xyz_in_Å": "the vacant site: 0.07 -0.16 0.34; H 155: 0.00 0.00 0.00; Ga 13: -1.55 0.20 -0.21; Zn 41: 1.52 -0.09 -0.86; O 152: -1.81 -0.77 1.71; Zn 40: -0.40 -2.14 1.77; O 121: 1.46 -1.86 1.51; Zn 65: 1.82 -0.21 2.21; O 134: 2.71 0.50 0.62; O 72: 1.53 1.86 -1.36; O 108: -1.56 1.45 -1.78; O 87: -0.81 -2.94 -0.07; O 82: 1.65 -1.66 -1.83; O 78: -2.46 1.60 0.68; O 124: -2.86 -0.93 -0.83; Zn 64: -0.89 2.79 1.19; Zn 54: 0.94 -3.18 -0.86; Zn 43: 2.33 2.45 0.42; O 84: -1.10 1.85 2.88; Ga 22: -2.50 0.73 2.61; In 7: -0.09 2.94 -2.08; O 81: 1.08 3.04 1.72; Zn 51: -3.21 -1.90 0.96; Zn 57: -2.22 -2.67 -1.49; O 145: 2.08 0.96 3.57", "about_this_form": ["The film doesn't go back once this defect is undone, so its changes include a lasting rearrangement."], "nuclei": [{"nucleus": "²H of atom 155", "is": "an H on metal", "neighbours_(and_how_many_O_each_metal_has)": "Ga at 1.58 Å (4 O), Zn at 1.75 Å (3 O); nearest O at 2.60 and 2.77 Å", "C_Q_MHz": {"r²SCAN": 0.096, "LAK": 0.099, "HSE06": 0.098}, "η": {"r²SCAN": 0.15, "LAK": 0.14, "HSE06": 0.15}}, {"nucleus": "¹⁷O of atom 134", "is": "the most changed O within 4 Å", "neighbours_(and_how_many_O_each_metal_has)": "Ga at 1.85 Å (4 O), Zn at 1.96 Å (3 O), Zn at 1.99 Å (3 O), Zn at 1.99 Å (4 O)", "from_the_defect_Å": 2.73, "in_the_perfect_film": "Ga at 1.82 Å (4 O), Zn at 1.95 Å (4 O), Zn at 1.99 Å (4 O), Zn at 2.01 Å (4 O)", "moved_from_there_Å": 0.08, "in_the_perfect_film_in_r²SCAN": {"C_Q_MHz": -2.92, "η": 0.76}, "C_Q_MHz": {"r²SCAN": -2.09, "LAK": -2.02, "HSE06": -2.2}, "η": {"r²SCAN": 0.42, "LAK": 0.47, "HSE06": 0.37}}, {"nucleus": "⁷¹Ga of atom 13", "is": "the nearest metal to an H on metal", "neighbours": "O at 1.83, 1.89, 2.01 and 2.16 Å; H at 1.58 Å; nearest metal In at 2.90 Å", "from_the_defect_Å": 1.58, "in_the_perfect_film": "O at 1.78, 1.82, 1.89 and 1.92 Å; nearest metal In at 2.88 Å", "moved_from_there_Å": 0.12, "in_the_perfect_film_in_r²SCAN": {"C_Q_MHz": -23.1, "η": 0.85}, "C_Q_MHz": {"r²SCAN": -20.7, "LAK": -20.9, "HSE06": -21.2}, "η": {"r²SCAN": 0.85, "LAK": 0.85, "HSE06": 0.87}}], "other_atoms_within_4_Å": {"columns": "the atom (and its neighbours), its distance from the defect in Å, C_Q in MHz in the perfect film in r²SCAN, the same here in r²SCAN, LAK and HSE06, and η here in r²SCAN", "rows": ["Zn 41 (3 O and 1 H, was 4 O) 1.75 -24.8 -30.6 -30.8 -32.3 0.49", "O 152 (Ga2Zn2, was GaZn3) 2.40 -2.44 -2.50 -2.33 -2.61 0.47", "Zn 40 (4 O, was 5 O) 2.49 22.3 24.3 24.8 24.4 0.33", "O 121 (InZn2, was InZn3) 2.49 4.36 4.84 4.53 5.01 0.37", "Zn 65 (3 O, was 4 O) 2.56 -20.8 57.0 57.5 58.1 0.68", "O 72 (InZn3) 2.77 -2.97 -2.62 -2.49 -2.77 0.64", "O 108 (In2GaZn) 2.78 -2.29 -1.84 -1.75 -1.89 0.61", "O 87 (Zn4) 2.95 2.57 -2.37 -2.31 -2.36 0.73", "O 82 (Zn3, was Zn4) 2.97 -2.68 4.13 3.79 4.30 0.32", "O 78 (InGa2Zn) 3.01 1.26 1.38 1.32 1.52 0.86", "O 124 (GaZn3) 3.12 2.72 3.25 3.04 3.36 0.49", "Zn 64 (4 O) 3.16 47.0 47.9 48.8 48.1 0.35", "Zn 54 (4 O) 3.37 -18.2 -15.6 -15.8 -16.1 0.93", "Zn 43 (4 O) 3.40 15.5 18.4 18.8 18.8 0.77", "O 84 (InGaZn) 3.44 -4.31 4.49 4.12 4.73 0.95", "Ga 22 (5 O) 3.54 25.6 23.2 23.6 24.1 0.88", "In 7 (5 O) 3.60 244 162 161 175 0.42", "O 81 (InZn3) 3.63 -2.10 -2.39 -2.24 -2.49 0.55", "Zn 51 (4 O) 3.76 19.6 26.3 26.8 26.7 0.18", "Zn 57 (4 O) 3.78 12.4 11.6 11.9 11.9 0.45", "O 145 (InZn3) 3.97 -2.63 1.86 1.81 1.90 0.66"]}, "run_times": ["r²SCAN ground state, with core levels and field gradients, in VASP, 2 runs (156 atoms): 456 to 709 s each on 16 vCPUs (AMD EPYC).", "LAK ground state, with core levels and field gradients, in VASP (156 atoms): 526 s on 16 vCPUs (Intel Xeon).", "HSE06 ground state, with core levels and field gradients, in VASP (156 atoms): 2,002 s on 16 vCPUs (AMD EPYC)."]}